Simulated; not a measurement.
{"formula": "In2S3", "space_group": "C2/m", "property": "orbital make-up of the electronic states", "method": {"name": "r²SCAN+rVV10, with Löwdin's projections of the states", "program": "our DFT code", "known_error": "In our tests on 61 crystals, our DFT code and VASP agreed within 0.05 eV on a centre and 1 point on a share nine times in ten, but another choice of orbitals often changes a share by 10 to 60% of itself, and typically moves a centre by 0.1 eV, or by 0.3 for an early metal's d and 0.7 for a metal's p."}, "notes": ["Our DFT code projects the states on free atoms' orbitals, made orthogonal by Löwdin's method, and our own script averages over energy, so counts and shares are approximate.", "A shell's centre is the mean energy of the middle 80% of its filled states, over all its element's atoms, and its marks are the means around their 10% and 90% points. Its count includes its share of the bonds, so a formally empty shell has one too.", "Energies are from the valence-band top, and states are counted down to −17 eV. A shell may have gaps between its marks, so its centre is a mean and needn't be a level. Weight in a distant band can pull a mark far out, and the centre too.", "The shares of the highest filled and the lowest empty state are means over any states that are degenerate with them. Those within 0.3 eV can differ, since a flatter band nearby can outweigh that state.", "The rest of the states lies in shells that aren't named, such as most elements' outer s, or in no orbital, as between the atoms.", "These states are calculated without spin–orbit coupling, which would split In 5p."], "caution": "The crystal's structure or ground state is in some doubt; see the notes after the results.", "structure": {"cell": {"a": 13.054, "b": 3.811, "c": 10.194, "beta": 92.98}, "sites": [["In", "4i", 0.0752, 0, 0.3154], ["In", "4i", 0.342, 0, 0.1084], ["S", "4i", 0.1145, 0, 0.7364], ["S", "4i", 0.1465, 0, 0.077], ["S", "4i", 0.3562, 0, 0.5709]], "relaxed_in": "r²SCAN+rVV10", "starting_structure": "a calculated one from the Alexandria database"}, "values": {"filled_shells": {"In 5s": {"electrons_per_atom": 0.9, "centre_eV": -6.37, "lower_mark_eV": -12.8, "upper_mark_eV": -3.5}, "In 5p": {"electrons_per_atom": 1.5, "centre_eV": null, "lower_mark_eV": null, "upper_mark_eV": -1.6}, "S 3p": {"electrons_per_atom": 4.6, "centre_eV": -2.57, "lower_mark_eV": -5.5, "upper_mark_eV": -0.7}}, "shares_within_0.3_eV_of_the_valence_band_top_percent": {"S 3p": 94, "In 5p": 3, "the rest": 3}, "shares_within_0.3_eV_of_the_conduction_band_bottom_percent": {"In 5s": 44, "S 3p": 36, "In 5p": 4, "the rest": 16}, "shares_of_the_highest_filled_state_percent": {"S 3p": 96, "In 5p": 2, "the rest": 2}, "shares_of_the_lowest_empty_state_percent": {"In 5s": 48, "S 3p": 32, "In 5p": 2, "the rest": 17}}, "ground_state": {"method": "r²SCAN+rVV10", "program": "our DFT code", "energy_above_hull_meV_per_atom": 131, "magnetic_order": "none"}, "notes_on_the_results": {"notes": ["Part of In 5p lies far down, among the s bands, which pull its lower mark down to −13.2 eV, and can pull its centre too, which comes out at −5.85 eV, so neither is given as a value.", "The remaining notes are on the crystal's structure and ground state.", "The crystal lies 131 meV per atom above another structure of this formula, a measured one (COD 4000813) in space group I4_1/amd.", "At its size, the gap in r²SCAN+rVV10 is typically 20 to 40% too narrow, by our tests, and can be under half the real one."]}, "run_times": {"this_property": ["Our DFT code, r²SCAN+rVV10 single point with density of states (10 atoms, 147 k-points, 1,350-point k-mesh for the density of states): 41 s on 16 vCPUs (Intel Xeon)."]}}